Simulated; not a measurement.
{"formula": "MgCuAu2", "space_group": "P4/mmm", "property": "electric field gradients and quadrupole couplings", "method": {"name": "r²SCAN", "program": "dft", "known_error": "These runs use's own PAW data, which differ from the ground state's."}, "notes": ["The gradients are for atoms at rest. Vzz is the tensor's principal value of largest size. A coupling is the size of eQVzz/h, for the isotope's tabulated quadrupole moment Q (Stone, IAEA, INDC(NDS)-0833, 2021).", "Spin–orbit coupling is left out, which can move the gradients at and beside Au. In our tests it moved some heavy elements' by next to nothing, and Bi's in Bi₂Se₃ by over half."], "caution": "Some of these results are doubtful; see the notes after them.", "values": {"sites": {"Mg": {"Vzz_1e21_V_per_m2": 0.02}, "Cu": {"Vzz_1e21_V_per_m2": 0.95, "asymmetry": 0.0, "isotope": "63Cu", "quadrupole_coupling_size_MHz": 5.05, "highest_NQR_line_MHz": 2.52}, "Au": {"Vzz_1e21_V_per_m2": -5.68, "asymmetry": 0.0, "Vzz_axis": "along c (towards a neighbouring Au)", "isotope": "197Au", "quadrupole_coupling_size_MHz": 75.2, "highest_NQR_line_MHz": 37.6}}}, "structure": {"cell": {"a": 3.253, "c": 6.009}, "sites": [["Mg", "1a", 0, 0, 0], ["Cu", "1b", 0, 0, 0.5], ["Au", "2h", 0.5, 0.5, 0.2622]], "relaxed_in": "r²SCAN", "starting_structure": "a calculated one from the Alexandria database"}, "ground_state": {"method": "r²SCAN", "program": "dft", "energy_above_hull_meV_per_atom": 25, "magnetic_order": "none"}, "notes_on_the_results": {"notes": ["By Löwdin's projections in the DFT code, Au's d orbitals hold 9.80 electrons, and dxy + dx²−y² − (dxz + dyz)/2 − dz² is +0.01, with z along the axis of Vzz. These counts move charge from anions to cations, so they compare only between sites with like neighbours, and to about 0.03 electron. A positive imbalance makes Vzz more positive, but uneven p orbitals, which aren't counted, often outweigh it.", "The gradient at Au is less sure than the known error says. Those of linear gold(I) were 11 to 38% too small, and those of square-planar gold(III) up to 1.9 mm/s off, most of all where the measured one is near zero.", "At Mg and Cu, a coarser mesh of k-points may change the gradient by up to a quarter, or by 0.04 × 10²¹ V/m² where it is small.", "At Mg the asymmetry comes out as 0.00, and 25Mg's coupling and highest NQR line as 0.09 and 0.027 MHz. Only Vzz is given as a value, and it shows only that the gradient is near zero, since in a metal so small a one may be mostly the k-mesh's noise."]}, "run_times": {"this_property": ["r²SCAN single point with electric field gradients (4 atoms, 14,976 k-points): 2.0 min on 4 vCPUs (Intel Xeon).", "r²SCAN single point with electric field gradients on a coarser k-mesh as a check (4 atoms, 6,084 k-points): 30 s on 4 vCPUs (Intel Xeon).", "r²SCAN single point (4 atoms, 3,200 k-points): 25 s on 4 vCPUs (Intel Xeon).", "Together these used 12 vCPU-minutes."]}}